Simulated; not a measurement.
{"formula": "In2ZrSe3", "space_group": "P2_1/m", "property": "one free layer's structure and bands, and the energy to peel it off the crystal", "method": {"name": "r²SCAN+rVV10, with HSE06 for the gap that is marked so", "program": "dft", "known_error": "In our tests its exfoliation energies lay within the wide scatter of measurements for three crystals and 35% under the one measurement for a fourth, the gaps of 11 monolayers were on average a fifth narrower than tunnelling spectra give on a substrate (which itself narrows them), and the ionisation energies of three dichalcogenides were within 0.15 eV of the usual values on a substrate, so that with the narrow gaps their affinities came out 0.4 to 0.6 eV too large, while wide-gap BN's ionisation energy was 1.5 eV too small. Those tests were all without HSE06."}, "notes": ["X lies along the layer's a, and Y along its b.", "The layer's values leave out spin–orbit coupling.", "The layer was relaxed with about 14 Å of vacuum between its images, keeping its symmetry, and wasn't tested for distortions or unstable vibrations. Its cell is converged to about 0.3% by its stress, with any steps made between relaxations in fixed cells.", "The space group and the ground state are the bulk crystal's, as are the sizes of the errors in the later notes, though their warnings about the method hold for the layer too."], "caution": "Some of these results are doubtful; see the notes after them.", "structure": {"free_layer": {"layer_group_in_its_standard_setting": "p2_1/m11", "cell": {"a": 3.855, "b": 9.342, "gamma": 90.0}, "columns": ["element", "x", "y", "height_Å"], "atoms": [["In", 0.75, 0.0743, -4.339], ["In", 0.75, 0.5156, -2.303], ["In", 0.25, 0.4844, 2.303], ["In", 0.25, 0.9257, 4.339], ["Zr", 0.25, 0.16, -0.985], ["Zr", 0.75, 0.84, 0.985], ["Se", 0.25, 0.2788, -3.326], ["Se", 0.75, 0.965, -1.617], ["Se", 0.75, 0.3295, -0.019], ["Se", 0.25, 0.6705, 0.019], ["Se", 0.25, 0.035, 1.617], ["Se", 0.75, 0.7212, 3.326]], "relaxed_in": "r²SCAN+rVV10"}, "bulk_crystal": {"cell": {"a": 9.167, "b": 3.855, "c": 9.342, "beta": 99.78}, "sites": [["In", "2e", -0.0014, 0.25, 0.1819], ["In", "2e", 0.7485, 0.25, 0.5551], ["Zr", "2e", 0.4033, 0.25, 0.8272], ["Se", "2e", 0.1455, 0.25, 0.6555], ["Se", "2e", 0.4944, 0.25, 0.3283], ["Se", "2e", 0.6834, 0.25, -0.0011]], "relaxed_in": "r²SCAN+rVV10", "starting_structure": "a calculated one, made by putting other elements into a structure from the Materials Project or the Crystallography Open Database and relaxing it with the learned potential PET-OMat"}}, "values": {"exfoliation_energy_meV_per_Å2": 29.7, "exfoliation_energy_meV_per_atom": 89, "layer_band_gap_eV": 0.97, "layer_gap_is_direct": true, "layer_valence_top_at": "Y", "layer_conduction_bottom_at": "Y", "layer_band_gap_hse06_eV": 1.3, "layer_ionisation_energy_eV": 4.85, "layer_electron_affinity_eV": 3.88, "layer_magnetic_order": "none", "layer_thickness_between_outermost_nuclei_Å": 8.68, "layer_strain_when_freed_percent": 0.0, "layer_spacing_in_the_crystal_Å": 9.03, "shortest_contact_between_layers_Å": 3.6}, "ground_state": {"method": "r²SCAN+rVV10", "program": "dft", "energy_above_hull_meV_per_atom": 39, "magnetic_order": "none"}, "notes_on_the_results": {"notes": ["Where the edges lie is less sure than the gap, since other valleys may come close.", "In HSE06, by the DFT code, at the same positions and without spin–orbit coupling, the layer's gap is 1.30 eV, direct or nearly so. The crystal's gap in HSE06 is 0.37 eV.", "The shortest contact between the crystal's layers is In–Se, which may be partly a chemical bond, unlike those in the van der Waals crystals of our tests.", "The remaining notes are on the crystal's structure and ground state.", "The crystal's relaxation moved far from the starting structure.", "In r²SCAN+rVV10, a gap as narrow as this crystal's is often half the real one, or less."]}, "run_times": {"this_property": ["r²SCAN+rVV10 single point, 5 runs (12 atoms, 128 k-points): 6 to 14 s each on 16 vCPUs (AMD EPYC), summing to 44 s.", "r²SCAN+rVV10 single point, 5 runs (12 atoms): from 17 s (128 k-points) to 35 s (32 k-points, cell with vacuum) on 4 vCPUs, summing to 2.1 min.", "r²SCAN+rVV10 relaxation in a fixed cell (12 atoms, 32 k-points, cell with vacuum, 9 steps): 28 s on 16 vCPUs (AMD EPYC).", "r²SCAN+rVV10 relaxation in a fixed cell, 2 runs (12 atoms, 32 k-points, cell with vacuum, 5 steps): 60 s to 1.9 min each on 4 vCPUs.", "r²SCAN+rVV10 single point with band energies, 2 runs (12 atoms, 32 k-points, cell with vacuum): 20 s (bands at 56 k-points) and 27 s (bands at 62 k-points) on 16 vCPUs (AMD EPYC).", "HSE06 single point with band energies (12 atoms, 15 k-points, bands at 5 k-points, cell with vacuum): 27 s on 32 vCPUs (AMD EPYC).", "HSE06 single point with band energies, 3 runs (12 atoms, 48 k-points): from 34 s (bands at 5 k-points) to 47 s (bands at 11 k-points) on 16 vCPUs (AMD EPYC), summing to 2.0 min.", "Together these used 98 vCPU-minutes."]}}